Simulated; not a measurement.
{"formula": "Y3Mg3PdSi2", "space_group": "P-62m", "property": "relaxed structure and formation energy", "method": {"name": "r²SCAN", "program": "dft", "known_error": "On alloys and other crystals with few anions or none in our tests, it missed measured formation enthalpies by 0.05 eV per atom and volumes by 1.5% on average. Its competing phases and elements may have used any of our builds. Put on one zero, their energies agreed within 0.13 meV per atom in nine of ten, but about one magnetic run in fifty ended in another state."}, "notes": ["A learned potential took the relaxation's first steps, and DFT finished it. No distortion of lower symmetry was looked for, except any that an order of spins or orbitals brings, so the crystal may be unstable against one.", "The hull is built from a list of measured and predicted phases of these elements, in the same method. Most of those were relaxed by a learned potential and then loosely by DFT, which in a few left the potential's cell as it was.", "In our tests the cohesive energies of 22 transition metals missed by 0.4 eV per atom on average, and a compound carries its elements' errors in proportion.", "The states at the Fermi level are averaged over about 0.1 eV.", "Our list of phases has no other structure of this formula, so none was compared."], "structure": {"cell": {"a": 7.252, "c": 4.245}, "sites": [["Y", "3f", 0.4181, 0, 0], ["Mg", "3g", 0.7577, 0, 0.5], ["Pd", "1a", 0, 0, 0], ["Si", "2d", "1/3", "2/3", 0.5]], "relaxed_in": "r²SCAN", "before_relaxation": {"source": "a guess, made by putting other elements into another crystal's structure, and relaxing or resizing it with learned potentials", "space_group": "P-62m", "cell": {"a": 7.238, "c": 4.259}, "sites": [["Y", "3f", 0.4155, 0, 0], ["Mg", "3g", 0.7592, 0, 0.5], ["Pd", "1a", 0, 0, 0], ["Si", "2d", "1/3", "2/3", 0.5]]}}, "values": {"formation_energy_eV_per_atom": -0.727, "energy_above_hull_meV_per_atom": 0, "cohesive_energy_eV_per_atom": 4.16, "band_gap_eV": 0.0, "states_at_fermi_level_per_eV_per_atom": 0.32, "unenhanced_sommerfeld_coefficient_mJ_per_K2_per_mol_of_atoms": 0.75, "density_g_per_cm3": 4.31, "volume_Å3_per_atom": 21.49, "magnetic_order": "none", "dimensions_of_bonding": 3, "is_polar": false, "nearest_neighbours_Å": {"Mg–Pd": 2.76, "Mg–Si": 2.81, "Y–Pd": 3.03}, "neighbours": {"Y": "1 Pd at 3.03 Å, 4 Si at 3.04 Å and 6 Mg (2 at 3.25 and 4 at 3.39 Å)", "Mg": "2 Pd at 2.76 Å, 2 Si at 2.81 Å, 2 Mg at 3.04 Å and 6 Y (2 at 3.25 and 4 at 3.39 Å)", "Pd": "6 Mg at 2.76 Å and 3 Y at 3.03 Å", "Si": "3 Mg at 2.81 Å and 6 Y at 3.04 Å"}, "shortest_distances_of_other_pairs_Å": {"Y–Y": 3.77}, "lowest_mixture_of_other_formulas": [{"formula": "Y2MgSi2", "space_group": "P4/mbm", "share_of_atoms": 0.556, "formation_energy_eV_per_atom": -0.786, "structure_is_from": "the Materials Project"}, {"formula": "YMg2Pd", "space_group": "Cmcm", "share_of_atoms": 0.444, "formation_energy_eV_per_atom": -0.532, "structure_is_by_analogy": true}], "energy_above_that_mixture_meV_per_atom": -54}, "notes_on_the_results": {"notes": ["The formation energy is relative to hcp Y (ferromagnetic in r²SCAN, unlike the real metal; the moments lower that metal by about 40 meV per Y atom), hcp Mg, fcc Pd (ferromagnetic in r²SCAN, unlike the real metal; the moments lower that metal by about 10 meV per Pd atom) and diamond Si.", "The relaxed crystal is itself among the listed phases, one built by analogy with a form of Y₃PdAl₃Si₂.", "No lower state came from starting with parallel spins."]}, "run_times": {"relaxation_and_ground_state": ["The learned potential PET-MAD, first guess at the structure, which DFT may not use (9 atoms): 8 s on 4 vCPUs (AMD EPYC).", "r²SCAN single point, 5 runs (9 atoms): from 9 s (225 k-points, light settings) to 22 s (225 k-points, spin-polarised, light settings) on 4 vCPUs (AMD EPYC), summing to 85 s.", "r²SCAN relaxation (9 atoms, 225 k-points, 4 steps): 18 s on 4 vCPUs (AMD EPYC).", "r²SCAN single point with band energies (9 atoms, 324 k-points, bands at 120 k-points): 12 s on 16 vCPUs (AMD EPYC).", "Together these used 11 vCPU-minutes."]}}